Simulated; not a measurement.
{"formula": "NiRhIr", "space_group": "Imm2", "property": "Mössbauer parameters", "of": {"nucleus": "193Ir"}, "method": {"name": "r²SCAN", "program": "dft", "known_error": "These runs use's own PAW data, which differ from the ground state's."}, "notes": ["Spin–orbit coupling is left out, which can move the gradients at and beside Ir. In our tests it moved some heavy elements' by next to nothing, and Bi's in Bi₂Se₃ by over half."], "structure": {"cell": {"a": 2.685, "b": 3.67, "c": 7.835}, "sites": [["Ni", "2a", 0, 0, 0], ["Rh", "2a", 0, 0, 0.3319], ["Ir", "2a", 0, 0, 0.6612]], "relaxed_in": "r²SCAN", "starting_structure": "a calculated one from the Alexandria database"}, "values": {"sites": {"Ir": {"isomer_shift_mm_per_s": 0.75, "quadrupole_splitting_mm_per_s": -1.05, "Vzz_1e21_V_per_m2": -6.78, "asymmetry": 0.16, "Vzz_axis": "along a (towards a neighbouring Ir)"}}}, "ground_state": {"method": "r²SCAN", "program": "dft", "energy_above_hull_meV_per_atom": 36, "magnetic_order": "none", "kind_of_order_is_decided_in_this_method": false}, "notes_on_the_results": {"notes": ["The parameters are for atoms at rest. Velocities are for the γ ray of 73 keV. The splitting has the sign of eQVzz, for the ground level's tabulated quadrupole moment Q of +751 mb (Stone, IAEA, INDC(NDS)-0833, 2021).", "By Löwdin's projections in the DFT code, Ir's d orbitals hold 7.88 electrons, and dxy + dx²−y² − (dxz + dyz)/2 − dz² is +0.01, with z along the axis of Vzz. These counts move charge from anions to cations, so they compare only between sites with like neighbours, and to about 0.03 electron. A positive imbalance makes Vzz more positive, but uneven p orbitals, which aren't counted, often outweigh it.", "The isomer shift is against Ir metal, from the density at the nucleus by a straight line that is fitted to the measured shifts of 7 sites. So few sites make the known error itself unsure, and five of them are complex ions, which we calculated in salts of our own choice."]}, "run_times": {"this_property": ["r²SCAN single point with electric field gradients (3 atoms, 29,160 k-points): 6.2 min on 4 vCPUs (Intel Xeon).", "r²SCAN single point with electric field gradients on a coarser k-mesh as a check (3 atoms, 10,368 k-points): 24 s on 4 vCPUs (AMD EPYC).", "r²SCAN single point (3 atoms, 6,000 k-points): 54 s on 4 vCPUs (AMD EPYC).", "Together these used 30 vCPU-minutes."]}}